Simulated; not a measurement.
{"fragment": "SiCl3CH3", "formula": "SiCH3Cl3", "face": "Mo(110)", "about": "Part of a network of reactions for the thermal atomic layer deposition of Mo on itself. The slab was cut from the crystal at rev-vdW-DF2's lattice (a = 3.149 Å), and is 6.7 Å thick, with its lowest 50% of atoms held. In rev-vdW-DF2's tests of this slab with Cl, CO and an adatom, a finer k-mesh than the energies' moved an energy of adsorption by up to 0.03 eV (1.5%), a wider cell (where the site was the same) by 0.02 eV (0.8%), and more held layers by 0.02 eV (0.9%), where the percentages are of those energies' mean size. ", "method": "Plane-wave PAW DFT. rev-vdW-DF2 made the structures and vibrations, from starts that learned potentials proposed, and r²SCAN+rVV10, optB88-vdW and RPBE are single points on those structures. optB88-vdW is close kin to rev-vdW-DF2, so their agreement shows little, and RPBE has no dispersion, so it binds large fragments too weakly. A star marks what is adsorbed. Each fragment is alone in its cell on a clean face, where a film that grows is crowded and rough. Energies are electronic, with no zero-point energy unless they say so. The slab is Mo64, with its lowest 32 atoms held, in a cell of 1.12 nm² by 25 Å, with a dipole correction. Its k-mesh is 2×2 shifted for structures and 3×3 for energies, which are extrapolated from a Gaussian smearing of 0.2 eV. Each energy had a search for lower electronic states. rev-vdW-DF2's also tested for a magnet, and the other methods have spin only where it found one. Free molecules and solids were relaxed in rev-vdW-DF2 too, in cells and meshes of their own, and each method has one cutoff for them and the slab. Atoms count as bonded within 1.22 times the sum of their covalent radii plus 0.1 Å, and hollows of different stacking aren't told apart. Wavenumbers are with the slab held still, so by the reduced mass the stretch of a bond to one of its atoms is too low, by up to about half where that atom is much the lighter.", "search": "The learned potential PET-MAD relaxed 112 starts, which were made by bringing the free molecule down onto the face, so a form that lies behind a barrier isn't among them. It then tried 96 changes to the lowest. Another learned potential relaxed 144 more starts. DFT relaxed 5 of the proposed structures.", "known_errors": ["Against 9 binding energies of H, O and small molecules on Ru, Rh and Ir, derived from measurements, the mean absolute error was 0.33 eV (29% of the mean size) in rev-vdW-DF2, 0.49 (43%) in r²SCAN+rVV10, 0.33 (29%) in optB88-vdW and 0.29 (25%) in RPBE. In rev-vdW-DF2, all of them were too strong. RPBE's error is mostly that of NH₃ and two alkanes, which it binds too weakly or not at all. In rev-vdW-DF2, 7 differences between them of over 0.2 eV (0.61 on average) were 25% off, and 100% had the right sign. So rev-vdW-DF2 missed our pass mark (0.2 eV and 25%, with differences under 50% off and 85% right in sign). Trends between faces are barely tested. No measured case had a halogen, a precursor or a large ligand, or was on Mo or a compound.", "A random 75 early fragments were searched again, about three times as hard and from another seed. In rev-vdW-DF2 that found a state over 0.1 eV lower (3% of a mean formation energy) in 6 of them, by at most 0.8 eV. The larger ones among them had had about 50 to 65 starts on PET-MAD, where later ones have 112."], "adsorption_energy_eV": {"reaction": "SiCl3CH3(g) → SiCl3CH3*", "rev-vdW-DF2": -0.69, "r²SCAN+rVV10": -0.8, "optB88-vdW": -0.76, "RPBE": 0.35, "range": "1.15 eV, 177% of their mean size (0.11 eV without RPBE)", "signs": "differ, but only by RPBE's"}, "formation_energy_eV": {"reaction": "CH4(g) + SiH4(g) + 3 HCl(g) → SiCl3CH3* + 4 H2(g)", "rev-vdW-DF2": -3.07, "r²SCAN+rVV10": -3.29, "optB88-vdW": -3.22, "RPBE": -1.62, "range": "1.67 eV, 60% of their mean size (0.22 eV without RPBE)", "signs": "agree"}, "desorption": {"about": "Whole, by detailed balance with an ideal gas, assuming that every collision sticks with no barrier, on 15 sites a nm². It may react sooner. The adsorbate's atoms vibrate harmonically on a rigid slab, with imaginary modes and those under 50 cm⁻¹ raised to that, which understates the entropy of what is loosely bound.", "°C": [200, 300, 400], "rev-vdW-DF2_zero_point_change_on_adsorbing_eV": -0.0, "free_energy_of_adsorption_at_10_Pa_eV": {"rev-vdW-DF2": [0.52, 0.76, 1.0], "r²SCAN+rVV10": [0.41, 0.65, 0.89], "optB88-vdW": [0.46, 0.7, 0.93]}, "log10_rate_constant_per_s": {"rev-vdW-DF2": [9.4, 10.5, 11.2], "r²SCAN+rVV10": [8.2, 9.5, 10.4], "optB88-vdW": [8.7, 9.9, 10.7], "range": [1.2, 1.0, 0.8]}, "unbound_at_this_structure_or_too_weakly_bound_for_a_rate_in": ["RPBE"]}, "in_rev-vdW-DF2": {"bonded": "Cl to 1 Mo (×2)", "bonds_to_the_slab_Å": {"Cl6–Mo(s)": [2.71], "Cl8–Mo(s)": [2.71]}, "own_bonds_Å": {"C1–H2": 1.1, "C1–H3": 1.1, "C1–H4": 1.1, "C1–Si5": 1.84, "Si5–Cl6": 2.1, "Si5–Cl7": 2.05, "Si5–Cl8": 2.1}, "bader_charge_e": -0.11, "bader_charges_e": {"C1": -0.78, "H2": 0.05, "H3": 0.05, "H4": 0.04, "Si5": 2.77, "Cl6": -0.76, "Cl7": -0.73, "Cl8": -0.76}, "work_function_eV": {"clean": 4.84, "with_it": 4.07}, "d_band_centre_of_the_bonded_atoms_when_clean_eV": -0.21, "largest_move_of_a_slab_atom_Å": 0.07, "wavenumbers_cm-1": "27 35 40 56 74 80 120 159 163 201 203 205 386 479 535 737 777 779 1242 1367 1377 2882 2987 3032", "poses_and_their_eV_above_it_on_the_structures_mesh": [["Cl to 1 Mo (×2)", 0.0], ["Cl to 1 Mo (×3)", 0.03], ["Cl to 1 Mo (×2)", 0.04]], "structure_Å": "C1 0.00 0.00 3.76; H2 -0.81 -0.53 4.29; H3 0.23 0.94 4.29; H4 -0.35 0.25 2.74; Si5 1.50 -1.07 3.72; Cl6 1.15 -2.90 2.77; Cl7 2.15 -1.53 5.61; Cl8 3.11 -0.14 2.76; Mo(s) 1.03 -2.68 0.07; Mo(s) 2.86 -0.10 0.07"}, "run_times": ["a search for a fragment's poses with the learned potential PET-MAD (72 atoms): 359 s on 16 vCPUs (AMD EPYC).", "relaxations with a learned potential, and not DFT (72 atoms): 19 s on one shared H100.", "rev-vdW-DF2 relaxation of a slab, 6 runs (64 to 72 atoms): 29 to 307 s each on 16 vCPUs (AMD EPYC, Intel Xeon).", "rev-vdW-DF2 single point on a slab, with a search for lower electronic states, 4 runs (64 to 72 atoms): 20 to 668 s each on 16 vCPUs (AMD EPYC, Intel Xeon).", "r²SCAN+rVV10 single point on a slab, with a search for lower electronic states, 2 runs (64 to 72 atoms): 166 to 210 s each on 16 vCPUs (AMD EPYC).", "optB88-vdW single point on a slab, with a search for lower electronic states, 2 runs (64 to 72 atoms): 41 to 87 s each on 16 vCPUs (AMD EPYC).", "RPBE single point on a slab, with a search for lower electronic states, 2 runs (64 to 72 atoms): 45 to 106 s each on 16 vCPUs (AMD EPYC, Intel Xeon).", "rev-vdW-DF2 force constants of an adsorbate by finite differences in the DFT code, 2 runs (72 atoms): 492 to 767 s each on 16 vCPUs (AMD EPYC, Intel Xeon)."]}